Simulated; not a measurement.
{"material": "amorphous SiO₂/largely crystalline HfO₂ with an oxide layer of La, at 3.6×10¹⁴ cations/cm²", "family": "thinner and thicker dipole layers between amorphous silica and largely crystalline hafnia", "design": {"dopant": "La", "codopant": null, "share": 50, "cations": 4}, "added_cations_1e14_per_cm2": {"La": 3.63}, "method": "Learned potentials made this structure. NEP89 quenched the two films, and PET-MAD relaxed them, and then, with every mass set to 25 u, melted the middle of the stack at 5000 K, held it at 3200 K for 4.5 ps, cooled it to 1400 K in 9 ps and then to 100 K, and relaxed it. r²SCAN at 500 eV (PAW, Γ point, dipole correction) then relaxed it for up to 12 steps, towards 0.12 eV/Å. Atoms tagged 0 stayed where the potentials put them, and those tagged 2 moved as one body. The undoped stacks' and crystalline oxides' values were calculated beforehand in the DFT code, with the same PAW files. A threshold shift is the vacuum step of a blank, which is the same stack with a layer of HfO₂, less this stack's. The blank's layer has as many cations as this one. What HSE06 adds to the blank is taken from a blank with eight. No cell was tested for whether bonds still join the silica to the hafnia.", "check_against_measurements": "At this dose the method failed its check. With La, Al and Y, mean shifts from the blank were 0.165 V off, where predicting no shift gives 0.166, though the three came out in the measured order. From the stack with no layer, which wasn't the check's zero, they were 0.05 V off. The measured values were interpolated or scaled from other doses, and the other elements and quantities are unchecked at this one. Measured with La alone, in other stacks: −55 mV for each 10¹⁴/cm² (Suarez-Segovia et al., IEEE Electron Device Letters), and −0.35 V from a cap of unknown dose (Sato et al., VLSI Symposium 2008).", "limits": "There is no silicon channel, gate metal or fixed charge, and the layer was put at the interface by hand. The potentials have no explicit long-range electrostatics. PET-MAD's energies favour large dipoles more than r²SCAN's do, so it probably exaggerates differences between layers. The slab's free faces can set its gap. The melt's height is fixed by an assumed volume for each oxide, which the added thickness mostly repeats.", "note": "This is one small glass. Its step scatters from glass to glass by 0.6 to 1.2 V, depending on the layer, so only the mean of many is a prediction. A state's shares are as the DFT code divides it among the atoms, and another division would give other shares.", "zero_of_the_shifts": "The blank only adds HfO₂ to HfO₂, which should shift nothing, yet its vacuum step lies 0.21 ± 0.05 V from that of the stack with no layer, for an unknown cause. So the zero of these shifts is unsure by about that much, and those from the blank were mostly more negative than the measured ones.", "threshold_shift_of_all_cells_V": {"mean": -0.358, "standard_error": 0.069, "cells": 128, "mean_from_the_stack_with_no_layer": -0.145}, "r2SCAN": {"vacuum_step_hafnia_less_silica_eV": -1.418, "slab_gap_eV": 3.927, "highest_filled_state_shares": {"O": 0.95, "Si": 0.03, "Hf": 0.0, "La": 0.02}, "lowest_empty_state_shares": {"O": 0.39, "Si": 0.0, "Hf": 0.61, "La": 0.0}, "threshold_shift_V": 0.43, "largest_force_left_eV_per_angstrom": 0.835, "dopants": {"La": {"effective_coordination_number": 4.93, "oxygen_bond_angstrom": 2.407, "share_of_its_oxygens_on_Si": 0.71, "share_of_its_oxygens_on_Hf": 0.57}}, "Si_O_Si_bridges": 38, "oxygens_on_one_Si": 19, "O_O_bonds": 0}, "structure_from_the_learned_potentials": {"cell_angstrom": [10.5, 10.5, 28.0], "elements": "O O O O O O Si O O O O Si O Si O O O O O O Si Si O O O Si O O Si Si O O Si O O O Si Si O O O Si O Si O Si O O O O O Si Si Si O O Si Si O Si O Si O Si O O O Si O O O Si O O O Hf O O O Hf Hf Hf O O O Hf Hf O O O O O O O O O O O Hf O O Hf O Hf O Hf O O Hf Hf O O Hf O O Hf Hf Hf O O O O O Hf Hf Hf O O O O O O Hf O O O Hf Hf O O Hf Hf O O O La O O La O O La La O", "tags": "1000110101101101010001000110101111010011010010111001100011011011001000101211222212112122121222211111122121122121211221122221211112122112111222121111111111", "positions_angstrom": [[6.737, 3.356, 13.144], [0.661, 9.747, 8.19], [6.392, 0.08, 5.925], [7.056, 6.276, 7.815], [8.643, 1.533, 12.12], [7.615, 5.004, 10.264], [3.548, 4.322, 8.436], [10.372, 9.786, 13.077], [1.014, 5.761, 5.567], [8.785, 9.716, 15.176], [0.312, 7.8, 14.674], [2.032, 4.522, 5.866], [5.216, 6.144, 11.71], [7.611, 8.91, 9.64], [0.21, 8.219, 6.072], [8.893, 2.052, 9.445], [8.786, 9.761, 6.914], [3.679, 5.225, 9.79], [6.623, 9.384, 8.339], [3.448, 2.837, 9.084], [7.683, 5.137, 8.746], [6.375, 7.215, 12.084], [4.848, 4.446, 7.467], [6.923, 8.059, 5.989], [3.56, 4.6, 5.214], [10.492, 7.23, 9.455], [4.665, 3.489, 11.569], [0.083, 6.417, 7.978], [1.699, 9.728, 9.422], [8.781, 2.547, 7.939], [9.054, 8.162, 9.315], [3.473, 5.641, 15.051], [10.296, 9.345, 14.653], [5.792, 8.298, 13.158], [0.452, 0.403, 5.811], [3.475, 3.082, 14.412], [10.4, 6.648, 6.368], [6.131, 1.59, 6.492], [1.923, 0.936, 13.103], [7.703, 6.554, 12.723], [1.228, 3.154, 5.417], [2.796, 4.515, 14.027], [7.602, 1.926, 7.051], [0.953, 1.858, 6.378], [1.422, 8.087, 9.683], [5.069, 4.354, 5.86], [10.273, 6.182, 10.638], [6.766, 8.017, 10.685], [6.635, 2.243, 10.608], [2.431, 1.623, 6.987], [10.278, 2.245, 7.432], [1.378, 10.086, 12.406], [8.044, 1.44, 10.662], [3.51, 1.493, 8.18], [5.62, 2.829, 5.54], [5.017, 1.381, 7.646], [7.373, 2.958, 14.619], [5.839, 2.486, 12.039], [8.871, 6.285, 5.882], [4.14, 4.994, 11.366], [1.205, 10.381, 10.81], [7.275, 6.494, 6.223], [5.459, 6.333, 17.114], [0.186, 6.851, 15.986], [2.263, 4.556, 7.478], [8.531, 4.134, 7.807], [7.863, 10.31, 10.437], [10.399, 9.663, 6.744], [6.222, 5.468, 5.468], [3.064, 0.186, 8.989], [0.942, 10.011, 15.595], [7.186, 9.444, 6.804], [5.78, 1.366, 17.151], [4.024, 10.342, 22.774], [4.031, 9.263, 19.08], [9.496, 8.248, 18.746], [9.26, 2.696, 20.772], [7.52, 7.902, 22.728], [7.526, 10.345, 22.776], [5.771, 3.943, 22.356], [5.826, 2.739, 18.632], [7.523, 1.285, 21.251], [9.132, 1.811, 16.967], [4.228, 3.933, 18.225], [4.021, 2.649, 22.723], [7.585, 0.372, 16.75], [4.026, 6.53, 21.25], [9.273, 0.166, 20.962], [9.52, 7.437, 16.962], [4.02, 5.093, 22.782], [0.546, 6.974, 19.222], [2.266, 2.689, 20.771], [0.526, 5.089, 22.786], [9.268, 7.943, 20.771], [5.775, 0.166, 20.959], [7.546, 7.238, 18.948], [5.566, 1.041, 12.652], [2.986, 5.127, 12.509], [2.492, 2.678, 18.554], [9.049, 10.008, 17.883], [9.732, 4.318, 17.546], [5.776, 9.195, 22.348], [5.769, 2.693, 20.768], [3.476, 5.529, 17.101], [7.521, 5.094, 22.786], [0.337, 0.543, 17.252], [7.35, 4.063, 18.697], [0.516, 2.647, 22.727], [9.27, 3.944, 22.361], [5.527, 7.82, 18.496], [5.775, 5.414, 20.966], [2.517, 1.06, 17.29], [7.523, 6.533, 21.256], [2.365, 8.88, 12.787], [3.965, 10.454, 15.329], [2.277, 9.192, 22.349], [0.527, 6.527, 21.254], [2.599, 1.368, 14.857], [1.986, 4.052, 17.19], [2.282, 7.938, 20.764], [7.516, 2.651, 22.729], [4.03, 7.9, 22.722], [9.274, 5.417, 20.974], [2.298, 8.068, 18.596], [4.023, 1.28, 21.249], [10.47, 3.725, 15.717], [1.611, 6.737, 16.815], [4.125, 1.507, 19.153], [0.522, 1.871, 18.957], [0.531, 7.898, 22.721], [6.767, 3.804, 15.838], [2.274, 5.411, 20.964], [9.274, 9.196, 22.354], [7.515, 1.48, 19.103], [9.825, 5.648, 15.347], [0.524, 10.338, 22.78], [9.033, 2.902, 18.704], [4.294, 10.415, 17.388], [3.768, 6.58, 19.026], [2.271, 0.163, 20.96], [0.522, 1.279, 21.253], [2.272, 3.943, 22.356], [0.869, 9.461, 18.483], [5.776, 7.942, 20.764], [8.95, 3.394, 14.431], [3.717, 8.205, 14.395], [1.205, 4.357, 14.218], [3.614, 8.351, 16.914], [7.407, 10.255, 13.123], [7.285, 1.342, 14.928], [6.223, 9.351, 17.312], [9.158, 4.999, 12.274], [7.72, 5.619, 16.862], [0.871, 1.966, 15.721]]}, "structure_after_r2SCAN": {"cell_angstrom": [10.5, 10.5, 28.0], "elements": "O O O O O O Si O O O O Si O Si O O O O O O Si Si O O O Si O O Si Si O O Si O O O Si Si O O O Si O Si O Si O O O O O Si Si Si O O Si Si O Si O Si O Si O O O Si O O O Si O O O Hf O O O Hf Hf Hf O O O Hf Hf O O O O O O O O O O O Hf O O Hf O Hf O Hf O O Hf Hf O O Hf O O Hf Hf Hf O O O O O Hf Hf Hf O O O O O O Hf O O O Hf Hf O O Hf Hf O O O La O O La O O La La O", "tags": "1000110101101101010001000110101111010011010010111001100011011011001000101211222212112122121222211111122121122121211221122221211112122112111222121111111111", "positions_angstrom": [[6.546, 3.563, 12.955], [0.661, 9.747, 8.19], [6.392, 0.08, 5.925], [7.056, 6.276, 7.815], [8.396, 1.699, 12.099], [7.574, 5.04, 10.261], [3.548, 4.322, 8.436], [10.242, 10.192, 12.865], [1.014, 5.761, 5.567], [8.946, 10.309, 15.146], [0.12, 8.241, 14.466], [2.032, 4.522, 5.866], [5.127, 6.31, 11.642], [7.609, 8.981, 9.652], [0.21, 8.219, 6.072], [8.873, 2.103, 9.458], [8.786, 9.761, 6.914], [3.636, 5.355, 9.674], [6.623, 9.384, 8.339], [3.448, 2.837, 9.084], [7.683, 5.137, 8.746], [6.277, 7.352, 12.089], [4.848, 4.446, 7.467], [6.923, 8.059, 5.989], [3.56, 4.6, 5.214], [10.494, 7.306, 9.437], [4.512, 3.654, 11.45], [0.083, 6.417, 7.978], [1.69, 9.777, 9.401], [8.781, 2.547, 7.939], [9.059, 8.254, 9.318], [3.077, 6.055, 14.776], [10.302, 9.811, 14.437], [5.644, 8.482, 13.092], [0.452, 0.403, 5.811], [3.136, 3.47, 14.294], [10.4, 6.648, 6.368], [6.131, 1.59, 6.492], [1.765, 1.399, 12.736], [7.537, 6.688, 12.834], [1.228, 3.154, 5.417], [2.496, 4.864, 13.778], [7.602, 1.926, 7.051], [0.953, 1.858, 6.378], [1.425, 8.157, 9.729], [5.069, 4.354, 5.86], [10.257, 6.272, 10.62], [6.773, 8.108, 10.714], [6.511, 2.357, 10.446], [2.431, 1.623, 6.987], [10.278, 2.245, 7.432], [1.226, 10.485, 12.175], [7.912, 1.542, 10.607], [3.51, 1.493, 8.18], [5.62, 2.829, 5.54], [5.017, 1.381, 7.646], [7.104, 3.266, 14.452], [5.7, 2.65, 11.864], [8.871, 6.285, 5.882], [4.046, 5.181, 11.257], [1.015, 10.623, 10.583], [7.275, 6.494, 6.223], [5.097, 6.764, 16.804], [-0.146, 7.267, 15.73], [2.263, 4.556, 7.478], [8.531, 4.134, 7.807], [7.785, 10.412, 10.413], [10.399, 9.663, 6.744], [6.222, 5.468, 5.468], [3.064, 0.186, 8.989], [1.048, 10.458, 15.249], [7.186, 9.444, 6.804], [5.317, 1.931, 16.922], [3.625, 10.874, 22.459], [3.615, 9.753, 18.782], [9.065, 8.679, 18.412], [8.862, 3.228, 20.458], [7.122, 8.434, 22.414], [7.127, 10.877, 22.462], [5.373, 4.475, 22.042], [5.398, 3.341, 18.352], [7.124, 1.817, 20.937], [8.801, 2.321, 16.726], [3.782, 4.45, 17.95], [3.623, 3.181, 22.409], [7.148, 0.982, 16.771], [3.628, 7.062, 20.936], [8.875, 0.698, 20.648], [9.127, 7.846, 16.626], [3.622, 5.625, 22.467], [0.144, 7.468, 18.924], [1.868, 3.221, 20.457], [0.128, 5.621, 22.472], [8.87, 8.475, 20.456], [5.377, 0.698, 20.645], [7.147, 7.714, 18.632], [5.43, 1.215, 12.507], [2.802, 5.365, 12.265], [2.064, 3.135, 18.238], [8.629, 10.468, 17.688], [9.398, 4.861, 17.307], [5.377, 9.726, 22.034], [5.37, 3.225, 20.454], [3.09, 6.021, 16.805], [7.123, 5.626, 22.471], [-0.078, 0.932, 16.806], [6.979, 4.576, 18.362], [0.118, 3.179, 22.412], [8.872, 4.476, 22.046], [5.119, 8.287, 18.17], [5.376, 5.946, 20.652], [2.16, 1.555, 16.972], [7.124, 7.065, 20.942], [2.232, 9.303, 12.558], [3.724, 10.888, 15.098], [1.878, 9.723, 22.034], [0.128, 7.059, 20.939], [2.286, 1.704, 14.583], [1.568, 4.469, 16.814], [1.884, 8.47, 20.45], [7.117, 3.183, 22.414], [3.632, 8.432, 22.407], [8.876, 5.949, 20.659], [1.897, 8.541, 18.303], [3.624, 1.812, 20.934], [10.273, 4.18, 15.564], [1.246, 7.157, 16.608], [3.713, 2.028, 18.871], [0.136, 2.351, 18.649], [0.133, 8.43, 22.406], [6.397, 4.15, 15.586], [1.876, 5.943, 20.649], [8.875, 9.728, 22.039], [7.11, 1.975, 18.738], [9.581, 6.056, 15.023], [0.126, 10.87, 22.465], [8.689, 3.424, 18.399], [3.908, 10.928, 17.138], [3.399, 7.064, 18.75], [1.873, 0.695, 20.646], [0.124, 1.811, 20.939], [1.874, 4.475, 22.042], [0.481, 9.887, 18.042], [5.377, 8.474, 20.45], [8.655, 3.769, 14.344], [3.499, 8.622, 14.207], [0.89, 4.729, 13.889], [3.327, 8.688, 16.672], [7.222, 10.477, 13.119], [7.002, 1.66, 14.838], [5.837, 9.884, 17.09], [9.08, 5.178, 12.24], [7.339, 6.044, 16.431], [0.509, 2.356, 15.332]]}, "run_times": ["melt and quench of 2 cells with the learned potential PET-MAD, 64 runs (154 atoms): 1,943 to 4,357 s each on 4 vCPUs (AMD EPYC, Intel Xeon).", "r²SCAN relaxation, 128 runs (154 atoms): 103 to 865 s each on 16 vCPUs (AMD EPYC, Intel Xeon).", "HSE06 single point, 4 runs (154 atoms): 361 to 417 s each on 16 vCPUs (AMD EPYC)."]}